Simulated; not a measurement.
{"formula": "MoBr2Cl2", "space_group": "C2/m", "property": "magnetic ordering temperature, exchange couplings and magnons", "method": {"name": "r²SCAN+U+rVV10 (U = 2.7 eV on Mo) fit to collinear orders' energies, with a classical Monte Carlo", "program": "The DFT code and UppASD 6.0.2", "known_error": "On oxides and fluorides with a U it was mostly too low, and came within a quarter of the measured ordering temperature for 7 of 9 in our first test but only 1 of 11 in a second, where it gave 0.1 to 2 times the measured one, and it was far too high for a ferromagnetic iodide."}, "notes": ["These values belong to the calculated collinear order, which may well not be the real one, and another order would have others.", "The couplings are from the energies of collinear orders, with the relaxed crystal held. 18 runs were made, in cells of up to 40 atoms. The k-meshes have 24 to 40 points.", "The model leaves out anisotropy, which can hold a collinear order against a small gain.", "The Curie–Weiss temperature is much rougher than an ordering temperature, and can have the wrong sign where couplings compete.", "A coupling's neighbours are the number of such pairs that an atom of its first site has, on average.", "With the same couplings, quantum spins S would have mean-field and Curie–Weiss temperatures (S + 1)/S times as large as these classical ones.", "With a U the couplings and magnons may still be too strong. Classical spins order too low, which can hide that in the temperature.", "The remaining notes are on the crystal's structure and ground state.", "r²SCAN+U+rVV10 can choose the wrong magnetic order, or give one to a crystal that really has none.", "With a U, an order of the d orbitals can distort a crystal far more than it really does."], "caution": "Some of these results are doubtful; see the notes after them.", "values": {"neel_temperature_K": null, "mean_field_temperature_K": null, "curie_weiss_temperature_K": -8.8, "model_keeps_the_order": false, "magnon_bandwidth_meV": null, "mean_spins_with_what_they_induce_μB": {"Mo": 2.0}, "chief_couplings": [{"pair": "Mo–Mo", "distance_Å": 3.69, "neighbours": 1, "spins": "opposed", "J_meV": -9.9}, {"pair": "Mo–Mo", "distance_Å": 3.79, "neighbours": 1, "spins": "parallel", "J_meV": 5.6}, {"pair": "Mo–Mo", "distance_Å": 6.0, "neighbours": 1, "spins": "parallel", "J_meV": 1.2}, {"pair": "Mo–Mo", "distance_Å": 6.0, "neighbours": 2, "spins": "opposed", "J_meV": 1.1}, {"pair": "Mo–Mo", "distance_Å": 6.0, "neighbours": 1, "spins": "parallel", "J_meV": 1.0}, {"pair": "Mo–Mo", "distance_Å": 6.99, "neighbours": 2, "spins": "opposed", "J_meV": 0.12}, {"pair": "Mo–Mo", "distance_Å": 7.49, "neighbours": 2, "spins": "opposed", "J_meV": -1.3}]}, "structure": {"cell": {"a": 11.422, "b": 8.09, "c": 7.485, "beta": 129.23}, "sites": [["Mo", "4i", -0.0003, 0, -0.247], ["Br", "4i", 0.208, 0, 0.2043], ["Br", "4i", 0.2022, 0, 0.6988], ["Cl", "8j", -0.0001, 0.2862, 0.2466]], "relaxed_in": "r²SCAN+U+rVV10 (U = 2.7 eV on Mo)", "starting_structure": "a calculated one from the Open Quantum Materials Database"}, "ground_state": {"method": "r²SCAN+U+rVV10", "program": "dft", "energy_above_hull_meV_per_atom": 116, "magnetic_order": "antiferromagnetic"}, "notes_on_the_results": {"notes": ["They are fitted to E = −Σ J e·e over pairs of unit vectors, so a positive J favours parallel spins. There are 11 couplings, out to 7.5 Å, which take in those of longer bonds. Of the couplings, 3 are too small to tell from none, and taken as none. The fit misses the energies by 0.20 meV per spin, where those energies span 16 meV per spin. So large a misfit could hide weak couplings that matter, so the results are rough.", "All of one atom's couplings add up to: Mo +17.9 meV. In such a sum each counts as positive where it favours this order. In the model, parallel spins lie 10 meV per spin above this order, with the structure held.", "Cooled in UppASD, the model ends in a spiral or canted state, 0.45 meV per spin below this order. That gain is 4.8% of the cooled state's energy. In that state the Mo–Mo pairs at 6.00 Å that are opposed in this order have a mean cosine of +0.45, and the Mo–Mo pairs at 6.00 Å that are parallel in this order have a mean cosine of +0.12.", "In a classical Monte Carlo (UppASD) the cooled state orders at 17 K, against 73 K in mean field. Since that state isn't the collinear order that was calculated, neither of its temperatures is given as a value.", "The remaining notes are on the crystal's structure and ground state.", "A U works against bonds between atoms of Mo or W, and favours moments in their place. In this crystal, atoms of Mo or W have moments, and their polyhedra share edges or faces. Not all such neighbours really bond. But if these do, their moments, their couplings and the gap may be false, and a form with shorter bonds may be more stable.", "The gap in r²SCAN+U+rVV10 may be too narrow, but a U on Mo or W can also open a gap in a crystal that is really a metal."]}, "run_times": {"this_property": ["r²SCAN+U+rVV10 single point, 18 runs (spin-polarised): from 18 s (20 atoms, 40 k-points) to 1.9 min (40 atoms, 24 k-points) on 16 vCPUs, summing to 16 min.", "UppASD, classical Heisenberg Monte Carlo temperature scan with the model's ground state (4 spins and 20 couplings per cell, supercells of some thousands of spins): 27 s on 16 vCPUs (AMD EPYC).", "Together these used 4.5 vCPU-hours."]}}